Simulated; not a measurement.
{"formula": "Ca3SiH2", "space_group": "Cmcm", "property": "effective masses", "method": {"name": "r²SCAN without spin–orbit coupling or phonons, as the bare bands' conductivity masses, averaged over each edge's carriers at 300 K", "program": "The DFT code and BoltzTraP2 26.3.1", "known_error": "In our tests against HSE06 with spin–orbit coupling, r²SCAN's mean masses were 8% off for the electrons of 12 semiconductors and 13% off for the holes of nine, which were mostly too light."}, "notes": ["A carrier's mass is the harmonic mean over directions.", "The distance to the next band is the least at one k-point, among the states within 0.1 eV of the edge."], "structure": {"cell": {"a": 8.691, "b": 11.344, "c": 4.932}, "sites": [["Ca", "4c", 0, 0.1115, 0.25], ["Ca", "8g", 0.1995, 0.3819, 0.25], ["Si", "4c", 0, 0.7029, 0.25], ["H", "8e", 0.1564, 0, 0]], "relaxed_in": "r²SCAN", "starting_structure": "a calculated one, made by putting other elements into a structure from the Materials Project or the Crystallography Open Database and relaxing it with the learned potential PET-OMat"}, "values": {"electron_mass_mₑ": 0.32, "electron_masses_by_direction_mₑ": {"along c": 0.15, "along a": 0.76, "along b": 0.77}, "electron_density_of_states_mass_mₑ": 0.43, "effective_density_of_conduction_states_at_300_K_per_cm3": 7.1e+18, "conduction_bottom_at": "Γ", "distance_to_the_next_conduction_band_eV": 0.6, "hole_mass_mₑ": 0.68, "hole_masses_by_direction_mₑ": {"along a": 0.28, "along b": 2.3, "along c": 2.9}, "hole_density_of_states_mass_mₑ": 1.1, "effective_density_of_valence_states_at_300_K_per_cm3": 3e+19, "valence_top_at": "Γ", "distance_to_the_next_valence_band_eV": 0.17}, "ground_state": {"method": "r²SCAN", "program": "dft", "energy_above_hull_meV_per_atom": 25, "magnetic_order": "none"}, "notes_on_the_results": {"notes": ["The remaining notes are on the crystal's structure and ground state.", "At its size, the gap in r²SCAN is typically 20 to 40% too narrow, by our tests, and can be under half the real one."]}, "run_times": {"this_property": ["r²SCAN single point with band energies (12 atoms, 96 k-points, bands at 48 k-points): 16 s on 4 vCPUs (Intel Xeon).", "r²SCAN single point with band energies, 5 runs (12 atoms, 96 k-points): from 7 s (bands at 320 k-points) to 12 s (bands at 249 k-points) on 16 vCPUs (Intel Xeon), summing to 48 s.", "BoltzTraP2, band interpolation and Boltzmann transport (12 atoms, 5 bands, 777 irreducible k-points): 17 s on 4 vCPUs (Intel Xeon).", "Together these used 15 vCPU-minutes."]}}